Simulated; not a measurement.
{"formula": "BiS2", "space_group": "C2/m", "property": "refractive index and optical absorption", "method": {"name": "r²SCAN with spin–orbit coupling, by independent particles, with the shift that would give HSE06's gap without the coupling, and without excitons, local fields or phonons", "program": "dft", "known_error": "In our tests it missed 15 measured gaps of compounds of Tl, Pb or Bi by 0.4 eV on average, mostly too low, and eight refractive indices were 4% too high."}, "notes": ["Each transition is smeared by 0.1 eV, which limits how well an onset is placed.", "Local fields would lower the index and the absorption most for light polarised perpendicular to its layers. In our tests on four layered semiconductors, that index less the one within the layers was 0.2 to 0.6 too high, so a large birefringence may be half the real one, and a small one many times too small or of the wrong sign.", "The remaining notes are on the crystal's structure and ground state.", "A crystal with this formula and space group has been made, but this one began from another, predicted structure, and needn't have the same arrangement of atoms.", "Without spin–orbit coupling, the gap in r²SCAN+rVV10 of a compound of Pb, Bi or Po can be far wider than the real one, as it is in PbTe and Bi₂Te₃.", "With spin–orbit coupling a gap in r²SCAN+rVV10 is usually too narrow, so it needn't be nearer the real one than the gap without."], "caution": "The crystal's structure or ground state is in some doubt; see the notes after the results.", "structure": {"cell": {"a": 14.992, "b": 4.052, "c": 5.616, "beta": 110.62}, "sites": [["Bi", "4i", 0.1539, 0, 0.0991], ["S", "4i", 0.2122, 0, 0.7136], ["S", "4i", 0.4789, 0, 0.1613]], "relaxed_in": "r²SCAN+rVV10", "starting_structure": "a calculated one from the Alexandria database"}, "values": {"refractive_index_at_long_wavelengths": 3.16, "electronic_permittivity": 9.99, "refractive_index_at_589_nm": 3.58, "refractive_index_at_589_nm_by_polarisation": {"perpendicular to the ab plane": 3.34, "along a": 3.65, "along b": 3.79}, "birefringence_at_long_wavelengths": 0.411, "birefringence_at_589_nm": 0.451, "abbe_number": null, "onset_of_direct_absorption_at_1_per_μm_eV": 1.65, "onset_above_band_gap_eV": 0.16, "onset_of_direct_absorption_at_10_per_μm_eV": 1.89, "direct_absorption_at_589_nm_per_μm": 19, "efficiency_of_an_ideal_solar_cell_0.5_μm_thick_by_direct_absorption_percent": 25.8}, "ground_state": {"method": "r²SCAN+rVV10", "program": "dft", "energy_above_hull_meV_per_atom": 48, "magnetic_order": "none"}, "notes_on_the_results": {"notes": ["Every transition is moved up by 0.39 eV, which without the coupling would make the least direct gap 2.10 eV, as in HSE06. The coupling narrows r²SCAN's least direct gap by 0.45 eV, to 1.26 eV, which the shift makes 1.65 eV. It narrows r²SCAN's band gap by 0.26 eV, and the same change turns the 1.75 eV in HSE06 into 1.49 eV.", "Some polarisation reaches 1 per μm at 1.65 eV, and at 1.81 eV all of them do, a spread of 0.16 eV. The first polarisation lies along b and the last at 4° from c, 90° apart.", "Up to 9 eV, the mean ε₂, smoothed, has peaks of 6.0 at 2.1 eV and 14 at 4.0 eV.", "Light of 589 nm lies above the direct gap, so the index there is the real part of a complex one, which we haven't tested and which can change fast with the wavelength. The mean index doesn't rise from 656 nm to 486, where it is 3.99 and 3.59, so it has no Abbe number.", "Sunlight (AM1.5G) offers 29.4 mA/cm² above the band gap of 1.49 eV, of which a film 500 nm thick on a mirror, with no reflection at its front, absorbs 23.6 by direct transitions. With only the radiative loss of a perfect absorber with that gap, a film's efficiency would be 25.8%.", "Without the coupling, by the same functional and shift, absorption would reach 1 per μm at 2.12 eV, which is 0.37 eV above its band gap of 1.75 eV; the spread between polarisations would be 0.17 eV; at 589 nm the absorption would be 0.35 per μm and the index 3.53; a film's efficiency would be 15.7%.", "The remaining notes are on the crystal's structure and ground state.", "Another structure of this formula, one from the Materials Project in space group C2/m too but with its atoms arranged differently, lies 36 meV per atom below the crystal."]}, "run_times": {"this_property": ["r²SCAN single point, 2 runs (6 atoms): 5 s (64 k-points) and 6 s (243 k-points) on 4 vCPUs (AMD EPYC).", "r²SCAN single point with band energies, 4 runs (6 atoms, 64 k-points): from 5 s (bands at 41 k-points) to 8 s (bands at 67 k-points) on 4 vCPUs (AMD EPYC), summing to 26 s.", "HSE06 single point with band energies (6 atoms, 135 k-points, bands at 9 k-points): 35 s on 16 vCPUs (Intel Xeon).", "r²SCAN+SOC single point with band energies (6 atoms, 64 k-points, with a search for the band edges over many further k-points): 7 s on 16 vCPUs (AMD EPYC).", "r²SCAN+SOC single point with independent-particle optics (6 atoms, 196 k-points, 5,292-point k-mesh for the optics, 60 empty bands): 7.7 min on 32 vCPUs (AMD EPYC).", "r²SCAN single point with independent-particle optics (6 atoms, 196 k-points, 5,292-point k-mesh for the optics, 30 empty bands): 76 s on 16 vCPUs (AMD EPYC).", "r²SCAN single point with independent-particle optics (6 atoms, 135 k-points, 30 empty bands): 4.5 min on 4 vCPUs (AMD EPYC).", "Together these used 5.0 vCPU-hours."]}}